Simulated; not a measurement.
{"formula": "Fe14AlSi", "space_group": "P4/mmm", "property": "electric field gradients and quadrupole couplings", "method": {"name": "r²SCAN", "program": "dft", "known_error": "In our tests on 74 crystals, none a known magnet or with a U, 83 quadrupole couplings lay typically 10% from the measured ones, but small ones can be far off, and in four salts with nearly degenerate d orbitals Fe's Mössbauer splittings were mostly 1.6 to 3 times too large."}, "notes": ["The gradients are for atoms at rest. Vzz is the tensor's principal value of largest size. A coupling is the size of eQVzz/h, for the isotope's tabulated quadrupole moment Q (Stone, IAEA, INDC(NDS)-0833, 2021). A site's number counts its element's sites in the structure's order.", "The gradients are those of the magnetic state, whose order, uneven filling of the orbitals or slight distortion can give a site a gradient or an asymmetry that the structure's symmetry forbids. Where it makes a site's atoms differ, the largest is given. An NQR line leaves out the hyperfine field of that order, which would split it.", "The remaining notes are on the crystal's structure and ground state.", "r²SCAN puts the magnetic metals Cr, Fe and Co too low in energy beside many of their compounds, so one that has been made can seem unstable, most of all where that element is among its competing phases.", "r²SCAN can give a metal moments that are too large, or that the real one lacks, and can choose the wrong order."], "caution": "Some of these results are doubtful; see the notes after them.", "values": {"sites": {"Fe1": {"Vzz_1e21_V_per_m2": 3.22, "asymmetry": 0.0}, "Fe2": {"Vzz_1e21_V_per_m2": 4.91, "asymmetry": 0.0}, "Fe3": {"Vzz_1e21_V_per_m2": -3.32, "asymmetry": 0.82}, "Fe4": {"Vzz_1e21_V_per_m2": -1.39, "asymmetry": 0.1}, "Fe5": {"Vzz_1e21_V_per_m2": -2.84, "asymmetry": 0.91}, "Al": {"Vzz_1e21_V_per_m2": 0.19, "asymmetry": 0.0, "Vzz_axis": "along c", "isotope": "27Al", "quadrupole_coupling_size_MHz": 0.669, "highest_NQR_line_MHz": 0.201}, "Si": {"Vzz_1e21_V_per_m2": 0.28, "asymmetry": 0.0}}}, "structure": {"cell": {"a": 5.747, "c": 5.677}, "sites": [["Fe", "1a", 0, 0, 0], ["Fe", "1c", 0.5, 0.5, 0], ["Fe", "2e", 0, 0.5, 0.5], ["Fe", "2f", 0, 0.5, 0], ["Fe", "8r", 0.2523, 0.2523, 0.2458], ["Al", "1b", 0, 0, 0.5], ["Si", "1d", 0.5, 0.5, 0.5]], "relaxed_in": "r²SCAN", "starting_structure": "a calculated one from the Alexandria database"}, "ground_state": {"method": "r²SCAN", "program": "dft", "energy_above_hull_meV_per_atom": 11, "magnetic_order": "ferromagnetic"}, "notes_on_the_results": {"notes": ["By Löwdin's projections, Al's p orbital along the axis of Vzz holds 0.96 electrons, and the two across it 1.00 each on average. These counts move charge from anions to cations, so they compare only between sites with like neighbours, and to about 0.03 electron. In our tests an imbalance of under 0.2 electron followed the gradient poorly.", "At Fe1, Fe2, Fe3, Fe4, Fe5 and Si, a coarser mesh of k-points may change the gradient by up to a quarter, or by 0.04 × 10²¹ V/m² where it is small.", "Where the asymmetry is near 1, Vzz's sign and axis say little."]}, "run_times": {"this_property": ["r²SCAN single point with electric field gradients, 2 runs (16 atoms, spin-polarised): 83 s (1,008 k-points) and 1.7 min (432 k-points) on 16 vCPUs.", "r²SCAN single point (16 atoms, 1,134 k-points, spin-polarised): 91 s on 16 vCPUs (AMD EPYC).", "Together these used 74 vCPU-minutes."]}}